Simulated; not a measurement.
{"formula": "ZrFeNiSi2", "space_group": "I-4m2", "property": "magnetic moments under pressure", "method": {"name": "r²SCAN, from cells of slightly less and more volume with the shape and atoms relaxed, at 0 K", "program": "dft", "known_error": "In our tests of r²SCAN on three strongly magnetic metals, the net moment's fall with pressure was within 12% of the measured one in two of them, but three times too small in YFe₂, and in 29 crystals whose d ln m/d ln V was 1 or more, another meta-GGA found no magnetic order in half, and typically differed by a factor of two in the rest."}, "notes": ["The remaining notes are on the crystal's structure and ground state.", "r²SCAN puts the magnetic metals Cr, Fe and Co too low in energy beside many of their compounds, so one that has been made can seem unstable, most of all where that element is among its competing phases.", "A non-collinear magnetic order, of which none was calculated, may be lower.", "r²SCAN can give a metal moments that are too large, or that the real one lacks, and can choose the wrong order."], "caution": "The crystal's structure or ground state is in some doubt; see the notes after the results.", "structure": {"cell": {"a": 3.766, "c": 9.651}, "sites": [["Zr", "2a", 0, 0, 0], ["Fe", "2c", 0, 0.5, 0.25], ["Ni", "2d", 0, 0.5, 0.75], ["Si", "4e", 0, 0, 0.3786]], "relaxed_in": "r²SCAN", "starting_structure": "a calculated one from the Alexandria database"}, "values": {"log_moment_slope_with_log_volume": 3.7, "hydrostatic_bulk_modulus_GPa": 166}, "ground_state": {"method": "r²SCAN", "program": "dft", "energy_above_hull_meV_per_atom": 25, "magnetic_order": "antiferromagnetic"}, "notes_on_the_results": {"notes": ["With 2% less and more volume (steps of 0.02 in ln V), and the shape and atoms relaxed, in the same magnetic order, the pressure changes by +3.47 and −3.16 GPa, which is a bulk modulus of 166 GPa. Each 1% of volume changes a by 0.37% and c by 0.27%.", "The integral of the spin density's size, which is 0.35 μB per atom, changes by −7.44% when squeezed and by +7.37% when stretched, so d ln m/d ln V is 3.70.", "The remaining notes are on the crystal's structure and ground state.", "In its magnetic order, a distortion strains the crystal by up to 0.2%, which is averaged out in the structure that is given."]}, "run_times": {"this_property": ["r²SCAN relaxation in a fixed cell, 7 runs (10 atoms, 768 k-points, spin-polarised): from 33 s (1 step) to 65 s (4 steps) on 16 vCPUs (AMD EPYC), summing to 6.2 min."]}}